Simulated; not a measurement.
{"formula": "PbAtBr2", "space_group": "C2/m", "property": "Bader charges", "method": {"name": "r²SCAN+rVV10, with Bader's analysis of the density", "program": "our DFT code", "known_error": "In our tests on over 100 crystals, our DFT code's and VASP's mean charges of an element differed by 0.01 e in the median, and by about 0.3 e at most, in perchlorates, where our DFT code's match a calculation with all the electrons."}, "notes": ["A Bader charge is not an oxidation state: in a salt it's usually smaller, and in an alloy it also counts how the atoms share the space.", "Our own script averages the atoms' charges, and gives any maximum of the density on a bond between two like atoms of a non-metal or metalloid to those atoms.", "The values leave out spin–orbit coupling.", "The remaining notes are on the crystal's structure and ground state.", "Nearly all the compounds of At from which the hull is built are copies of like elements' compounds, so a missing competing phase is likelier than usual.", "Spin–orbit coupling, left out unless a result names it, is strong in At. In our r²SCAN tests it raised four astatides' formation energies by 0.2 eV per At atom, lowered KAtF₄'s by as much, and narrowed the astatides' gaps by up to 0.9 eV.", "The ground state's two gaps alone don't show whether spin–orbit coupling has inverted the bands.", "Without spin–orbit coupling, the gap in r²SCAN+rVV10 of a compound of Pb, Bi or Po can be far wider than the real one, as it is in PbTe and Bi₂Te₃.", "With spin–orbit coupling a gap in r²SCAN+rVV10 is usually too narrow, unless the bands are inverted, so it needn't be nearer the real one than the gap without."], "structure": {"cell": {"a": 19.15, "b": 4.477, "c": 8.126, "beta": 110.24}, "sites": [["Pb", "4i", 0.2253, 0, 0.2183], ["At", "4i", 0.0414, 0, 0.1875], ["Br", "4i", 0.1757, 0, 0.5689], ["Br", "4i", 0.3399, 0, 0.0471]], "relaxed_in": "r²SCAN+rVV10", "starting_structure": "a guess, made by putting other elements into another crystal's structure, with its cell estimated from like compounds, by learned potentials and a fit to DFT's volumes"}, "values": {"mean_charges_e": {"Pb": 1.18, "At": 0.03, "Br": -0.6}, "mean_basin_volumes_Å3": {"Pb": 25.1, "At": 49.6, "Br": 38.2}}, "ground_state": {"method": "r²SCAN+rVV10", "program": "our DFT code", "energy_above_hull_meV_per_atom": 62, "magnetic_order": "none"}, "notes_on_the_results": {"notes": ["The basins leave out 8% of the cell, where the density is under 0.001 electrons per bohr³."]}, "run_times": {"this_property": ["Our DFT code, r²SCAN+rVV10 single point with Bader charges (8 atoms, 135 k-points): 45 s on 4 vCPUs (Intel Xeon)."]}}